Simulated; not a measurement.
{"formula": "SrMoO4", "space_group": "I4_1/a", "property": "the electronic and static permittivities, Born charges and optical vibrations at Γ", "method": {"name": "the dielectric response, starting from the crystal as relaxed in PBE", "program": "our DFT code", "run_in": "PBE", "as_run": ["Our DFT code calculated the response to a field and the vibrations at Γ by perturbation theory in PBE, for the relaxed crystal."], "by_quantity": ["birefringence: PBE, of the electrons alone, at long wavelengths; in size", "refractive index: PBE, of the electrons alone, at long wavelengths"], "in_general": "Perturbation theory gives the electronic permittivity and, except in most magnets, the Born charges. Where it can't take the ground state's functional, another stands in. Harmonic vibrations give the ions' part. Against measurements, r²SCAN's electronic permittivity was typically 5% off (HSE06's 2%), at worst 31% high or 66% low, and the top frequency 3%. Across 120 crystals, r²SCAN's static permittivity was typically 4% off below 20, and 21% above. Our DFT code gives the electrons' response and force constants. A repeat uses VASP. Our own scripts take slopes where runs give only forces or Berry phases, impose symmetry and sum rules, find the modes, and apply Gonze and Lee's formulas."}, "notes": ["Our DFT code calculated the response to a field and the vibrations at Γ by perturbation theory in PBE, for the relaxed crystal."], "structure": {"origin_choice": 2, "cell": {"a": 5.464, "c": 12.19}, "sites": [["Sr", "4a", 0, 0.25, 0.125], ["Mo", "4b", 0, 0.25, 0.625], ["O", "16f", 0.1336, 0.0121, 0.7055]], "relaxed_in": "PBE", "starting_structure": "a measured one from the Crystallography Open Database"}, "values": {"electronic_permittivity": 3.56, "static_permittivity": 10.3, "refractive_index": 1.887, "birefringence": 0.001, "lowest_optical_vibration_at_Γ_in_cm⁻¹": 96, "highest_vibration_at_Γ_without_the_longitudinal_shift_in_cm⁻¹": 872, "highest_vibration_at_Γ_with_the_longitudinal_shift_in_cm⁻¹": 884}, "notes_on_the_results": {"notes": ["Electronic permittivity ε∞, with the ions held: 3.56 in the plane of a and b and 3.56 along c, with a mean of 3.56. Well below the gap and above the vibrations, the mean gives a refractive index of 1.887, and the birefringence is 0.001, with the higher index for a field along c.", "Born charges in e, as means over directions: Sr +2.92, Mo +4.01, O −1.73 (principal values −3.19, −1.09 and −0.92).", "Static permittivity, with the ions free and the cell held: 11.0 in the plane of a and b and 8.90 along c, with a mean of 10.3. Of the 6.74 that the ions add to the mean, 3.08 comes from the vibration at 124 cm⁻¹ (kinetic energy 57% O and 37% Sr), 1.09 from that at 133 cm⁻¹ (64% Sr, 26% Mo and 10% O) and 0.99 from that at 146 cm⁻¹ (56% O, 28% Sr and 16% Mo). The polar vibrations' mean frequency, weighted by what each adds and taken over inverse squares, is 146 cm⁻¹.", "Optical vibrations at Γ, without the longitudinal shift, run from 96 to 872 cm⁻¹, and number 33. The lowest one's kinetic energy is 63% Mo, 23% O and 15% Sr, and the highest one's 100% O. With the field that a long polar wave brings, the highest frequency in any direction is 884 cm⁻¹, and that vibration's kinetic energy is 79% O and 21% Mo."]}, "run_times": {"this_calculation": ["Our DFT code, PBE DFPT Γ-point phonons, permittivity and Born charges with their ground state (12 atoms, 75 k-points): 1.9 min on 16 vCPUs (Intel Xeon)."]}}